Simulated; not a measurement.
{"formula": "VS", "space_group": "P6_3/mmc", "property": "orbital make-up of the electronic states", "method": {"name": "r²SCAN, with Löwdin's projections of the states", "program": "our DFT code", "known_error": "In our tests on 61 crystals, our DFT code and VASP agreed within 0.05 eV on a centre and 1 point on a share nine times in ten, but another choice of orbitals often changes a share by 10 to 60% of itself, and typically moves a centre by 0.1 eV, or by 0.3 for an early metal's d and 0.7 for a metal's p."}, "notes": ["Our DFT code projects the states on free atoms' orbitals, made orthogonal by Löwdin's method, and our own script averages over energy, so counts and shares are approximate.", "A shell's centre is the mean energy of the middle 80% of its filled states, over all its element's atoms, and its marks are the means around their 10% and 90% points. Its count includes its share of the bonds, so a formally empty shell has one too.", "Energies are from the valence-band top, and states are counted down to −17 eV. A shell may have gaps between its marks, so its centre is a mean and needn't be a level. Weight in a distant band can pull a mark far out, and the centre too.", "The shares of the highest filled and the lowest empty state are means over any states that are degenerate with them. Those within 0.3 eV can differ, since a flatter band nearby can outweigh that state.", "The rest of the states lies in shells that aren't named, such as most elements' outer s, or in no orbital, as between the atoms. Most metals' empty p shells aren't projected on, so their neighbours' counts and shares take in part of that weight.", "The remaining notes are on the crystal's structure and ground state.", "A non-collinear magnetic order, of which none was calculated, may be lower.", "r²SCAN can choose the wrong magnetic order, or give one to a crystal that really has none."], "caution": "The crystal's structure or ground state is in some doubt; see the notes after the results.", "values": {"filled_shells": {"V 3d": {"electrons_per_atom": 3.8, "centre_eV": -1.59, "lower_mark_eV": -5.2, "upper_mark_eV": -0.2}, "S 3p": {"electrons_per_atom": 4.8, "centre_eV": -4.56, "lower_mark_eV": -6.3, "upper_mark_eV": -2.7}}, "shares_within_0.3_eV_of_the_valence_band_top_percent": {"V 3d": 86, "S 3p": 12, "the rest": 2}, "shares_within_0.3_eV_of_the_conduction_band_bottom_percent": {"V 3d": 90, "S 3p": 4, "the rest": 6}, "shares_of_the_highest_filled_state_percent": {"V 3d": 89, "S 3p": 9, "the rest": 2}, "shares_of_the_lowest_empty_state_percent": {"V 3d": 92, "S 3p": 3, "the rest": 5}}, "structure": {"cell": {"a": 3.518, "c": 5.848}, "sites": [["V", "2a", 0, 0, 0], ["S", "2c", "1/3", "2/3", 0.25]], "relaxed_in": "r²SCAN", "starting_structure": "a calculated one from the Materials Project"}, "ground_state": {"method": "r²SCAN", "program": "our DFT code", "energy_above_hull_meV_per_atom": 0, "magnetic_order": "antiferromagnetic"}, "notes_on_the_results": {"notes": ["The remaining notes are on the crystal's structure and ground state.", "In its magnetic order, a distortion strains the crystal by up to 1.0% and shifts atoms by up to 0.09 Å, which is averaged out in the structure that is given.", "Without a U, the gap in r²SCAN of a compound with moments on an open d shell can be several times too narrow."]}, "run_times": {"this_property": ["Our DFT code, r²SCAN single point with density of states (16 atoms, 80 k-points, 720-point k-mesh for the density of states, spin-polarised): 27 s on 16 vCPUs (AMD EPYC)."]}}